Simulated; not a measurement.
{"formula": "Nd4PmTm3Se8", "space_group": "R-3m", "property": "pair of antisites", "of": {"defect": "Pm and Tm on each other's sites", "charge": 0}, "method": {"name": "r²SCAN+rVV10 supercell, relaxed in a fixed cell", "program": "our DFT code", "known_error": "It wasn't checked against measurement; in our tests larger cells changed it by up to 0.52 eV, and may change it by more where the two atoms aren't neighbours or leave their sites."}, "notes": ["Two nearby atoms of unlike elements, from among Nd, Pm and Tm, were exchanged in a supercell of 64 atoms that repeats every 11.6 Å, and all atoms were relaxed in the fixed cell.", "An element's sites are numbered in the order in which the structure lists them.", "The remaining notes are on the crystal's structure and ground state.", "Nd, Pm and Tm are calculated as trivalent, with their 4f electrons held in the core, so those moments and levels are left out. Their PAW files are pslibrary's, regenerated with an added f projector that was set by agreement with VASP.", "Tm is really divalent in salts such as its diiodide, but is held trivalent here. This crystal's salt-forming anions can't take three electrons from each Tm, so it may really hold Tm²⁺, with another gap, volume and energy, or lie above a mixture that does."], "caution": "Some of these results are doubtful; see the notes after them.", "values": {"energy_to_exchange_two_nearby_atoms_eV": -0.05}, "structure": {"cell": {"a": 8.164, "c": 20.502}, "sites": [["Nd", "3a", 0, 0, 0], ["Nd", "9e", 0.5, 0, 0], ["Pm", "3b", 0, 0, 0.5], ["Tm", "9d", 0.5, 0, 0.5], ["Se", "6c", 0, 0, 0.2429], ["Se", "18h", 0.1625, 0.8375, 0.0886]], "relaxed_in": "r²SCAN+rVV10", "starting_structure": "a calculated one from the Alexandria database"}, "ground_state": {"method": "r²SCAN+rVV10", "program": "our DFT code", "energy_above_hull_meV_per_atom": 7, "magnetic_order_without_4f_moments": "none"}, "notes_on_the_results": {"notes": ["The cheapest pair is Pm–Tm (4.08 Å), whose exchange takes −0.05 eV. Since that is below zero, the crystal is lower with some atoms exchanged than in this order.", "The mean distance to the atoms that were nearest to each site goes from 2.90 to 2.82 Å with Tm on Pm's site (6 Se) and from 2.83 to 2.90 Å with Pm on Tm's site (6 Se).", "A learned potential (PET-OMat) gave DFT its first guesses, and found no other low minimum by pushing the atoms around this pair, leaving aside any in which it goes back. Also relaxed: Nd1–Pm (5.82 Å), 0.06 eV higher; Nd1–Tm (4.15 Å), 0.09 eV higher; Nd2–Pm (4.15 Å), 0.11 eV higher; Nd2–Tm (4.15 Å), 0.45 eV higher. Part of that comparison is only on the relaxation's coarser k-points."]}, "run_times": {"this_property": ["The learned potential PET-OMat, relaxations of a supercell with an antisite pair (64 atoms, 5 defect positions): 28 s on 16 vCPUs (AMD EPYC).", "Our DFT code, r²SCAN+rVV10 relaxation in a fixed cell, 6 runs (64 atoms, 3×3×3 k-mesh): from 37 s (2 steps) to 2.2 min (4 steps) on 16 vCPUs (AMD EPYC), summing to 8.2 min.", "Our DFT code, r²SCAN+rVV10 single point, 5 runs: from 15 s (16 atoms, 432 k-points) to 4.9 min (64 atoms, 108 k-points) on 16 vCPUs (AMD EPYC), summing to 14 min.", "Our DFT code, r²SCAN+rVV10 single point (16 atoms, 108 k-points): 26 s on 4 vCPUs (Intel Xeon).", "Together these used 6.0 vCPU-hours.", "Its runs, timed or not, include those on the perfect crystal."]}}